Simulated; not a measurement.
{"formula": "Y2Rh2Ir3B4", "space_group": "Fmmm", "property": "orbital make-up of the electronic states", "method": {"name": "r²SCAN, with Löwdin's projections of the states", "program": "our DFT code", "known_error": "In our tests on 61 crystals, our DFT code and VASP agreed within 0.05 eV on a centre and 1 point on a share nine times in ten, but another choice of orbitals often changes a share by 10 to 60% of itself, and typically moves a centre by 0.1 eV, or by 0.3 for an early metal's d and 0.7 for a metal's p."}, "notes": ["Our DFT code projects the states on free atoms' orbitals, made orthogonal by Löwdin's method, and our own script averages over energy, so counts and shares are approximate.", "A shell's centre is the mean energy of the middle 80% of its filled states, over all its element's atoms, and its marks are the means around their 10% and 90% points. Its count includes its share of the bonds, so a formally empty shell has one too.", "Energies are from the Fermi level, and states are counted down to −12 eV, or −17 for Y 4d and B 2p. A shell may have gaps between its marks, so its centre is a mean and needn't be a level. Weight in a distant band can pull a mark far out, and the centre too.", "Densities of states are of both spins, and are converged to about 5%, except beside narrow peaks and in dips. Those at the Fermi level are averaged over about 0.1 eV, so beside a steep edge they take in its tail.", "The rest of the states lies in shells that aren't named, such as most elements' outer s, or in no orbital, as between the atoms. Most metals' empty p shells aren't projected on, so their neighbours' counts and shares take in part of that weight.", "The d shell of Y is wide enough to take in part of the neighbours' states, so its weight in the filled states and at the Fermi level can be too high.", "These states are calculated without spin–orbit coupling, which would split Ir 5d."], "structure": {"cell": {"a": 5.437, "b": 9.741, "c": 11.353}, "sites": [["Y", "8i", 0, 0, 0.3592], ["Rh", "8e", 0.25, 0.25, 0], ["Ir", "4a", 0, 0, 0], ["Ir", "8f", 0.25, 0.25, 0.25], ["B", "16m", 0, 0.1541, 0.1341]], "relaxed_in": "r²SCAN", "starting_structure": "a calculated one from the Open Quantum Materials Database"}, "values": {"filled_shells": {"Y 4d": {"electrons_per_atom": 1.9, "centre_eV": -3.38, "lower_mark_eV": -7.9, "upper_mark_eV": -0.5}, "Rh 4d": {"electrons_per_atom": 8.2, "centre_eV": -3.46, "lower_mark_eV": -6.4, "upper_mark_eV": -1.6}, "Ir 5d": {"electrons_per_atom": 7.8, "centre_eV": -4.38, "lower_mark_eV": -7.5, "upper_mark_eV": -2.0}, "B 2p": {"electrons_per_atom": 2.5, "centre_eV": -4.86, "lower_mark_eV": -7.4, "upper_mark_eV": -1.6}}, "states_at_the_fermi_level_per_eV_per_atom": 0.32, "mean_states_per_eV_per_atom_in_ranges_from_the_fermi_level": {"−1.5 to 0 eV": 0.27, "−0.3 to 0 eV": 0.22, "0 to 0.3 eV": 0.37, "0 to 1.5 eV": 0.5}, "shares_at_the_fermi_level_percent": {"Y 4d": 40, "Ir 5d": 21, "B 2p": 17, "Rh 4d": 12, "the rest": 11}, "states_at_the_fermi_level_per_eV_per_atom_of_its_element": {"Y 4d": 0.7, "Rh 4d": 0.2, "Ir 5d": 0.25, "B 2p": 0.15}}, "ground_state": {"method": "r²SCAN", "program": "our DFT code", "energy_above_hull_meV_per_atom": 0, "magnetic_order": "none"}, "notes_on_the_results": {"notes": ["Within 1.5 eV of the Fermi level the density of states, per eV and atom and averaged over about 0.1 eV, is highest (0.67) at +0.70 eV. Within 1.5 eV of the Fermi level it is lowest (0.13) at −0.60 eV."]}, "run_times": {"this_property": ["Our DFT code, r²SCAN single point with density of states (11 atoms, 8×8×8 k-mesh, 15×15×15 k-mesh for the density of states): 30 s on 16 vCPUs (AMD EPYC)."]}}